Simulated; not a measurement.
{"formula": "CaIn2HfO6", "space_group": "R3", "property": "surface energy and band edges", "of": {"face": "(1 0 -1 1)", "terminations": ["O, with In at 0.36 Å beneath it as cut", "O, with Ca at 0.45 Å beneath it as cut"]}, "method": {"name": "r²SCAN on a slab", "program": "dft"}, "notes": ["The cut breaks 10.5 In–O (2.15 to 2.29 Å), 7.0 Ca–O (2.27 to 2.45 Å) and 3.5 Hf–O (2.14 Å) bonds per nm², for the two new faces together.", "The slab's two sides differ, so its energy and stress are their means, and any pair of numbers is in the order of the terminations.", "The slab is bare and stoichiometric. A learned potential (PET-OMat) chose its cut.", "The values leave out spin–orbit coupling.", "The remaining notes are on the crystal's structure and ground state.", "The gap in r²SCAN is typically 20 to 30% too narrow, by our tests."], "caution": "Some of these results are doubtful; see the notes after them.", "structure": {"cell": {"a": 5.548, "c": 14.742}, "sites": [["Ca", "3a", 0, 0, 0], ["In", "3a", 0, 0, 0.2171], ["In", "3a", 0, 0, 0.7197], ["Hf", "3a", 0, 0, 0.5096], ["O", "9b", 0.0146, 0.3564, 0.7832], ["O", "9b", 0.0657, 0.6916, 0.2761]], "relaxed_in": "r²SCAN", "starting_structure": "a calculated one from the Alexandria database", "slab": {"atoms": 50, "thickness_A": 22.8, "surface_cell": {"a": 5.55, "b": 5.87, "gamma": 118.2}}}, "values": {"mean_surface_energy_J_per_m2": null, "ionisation_energy_eV": null, "electron_affinity_eV": null}, "ground_state": {"method": "r²SCAN", "program": "dft", "energy_above_hull_meV_per_atom": 67, "magnetic_order": "none"}, "notes_on_the_results": {"notes": ["As cut, the slab has an electric field inside, from a polar cut or from charge that passes between its sides, and it wasn't relaxed. Another termination of this face needn't have one. Such a field tilts a slab's levels, and makes its energy depend on its thickness. So its figures are unreliable, and none is given as a value."], "on_the_method": {"known_error": "None applies, since it gives no value."}}, "run_times": {"this_property": ["The learned potential PET-OMat, first guess at the structure, which DFT may not use (10 atoms): 7 s on 4 vCPUs (Intel Xeon).", "The learned potential PET-OMat, screening and relaxations of candidate slabs, 4 runs (at most 128 atoms): from 82 s (1 face) to 5.5 min (14 faces) on 16 vCPUs, summing to 11 min.", "r²SCAN single point, 15 runs: from 9 s (40 atoms, 6 k-points, cell with vacuum) to 3.3 min (50 atoms, 100 k-points, cell with vacuum) on 16 vCPUs, summing to 13 min.", "r²SCAN single point, 5 runs: from 19 s (10 atoms, 96 k-points) to 36 s (30 atoms, 9 k-points, cell with vacuum) on 4 vCPUs (Intel Xeon), summing to 2.0 min.", "r²SCAN relaxation in a fixed cell, 4 runs (cell with vacuum): from 16 s (40 atoms, 6 k-points, 7 steps) to 31 s (60 atoms, 6 k-points, 6 steps) on 16 vCPUs, summing to 92 s.", "r²SCAN single point with band energies, 2 runs (cell with vacuum): 63 s (50 atoms, 16 k-points, bands at 38 k-points) and 64 s (60 atoms, 12 k-points, bands at 29 k-points) on 16 vCPUs (AMD EPYC).", "r²SCAN single point with band energies, 2 runs (10 atoms, bands at 1 k-point): 9 s (50 k-points) and 11 s (4×4×4 k-mesh) on 4 vCPUs (Intel Xeon).", "HSE06 single point with band energies (10 atoms, 50 k-points, bands at 2 k-points): 27 s on 16 vCPUs (Intel Xeon).", "HSE06 single point, 2 runs (cell with vacuum): 59 s (40 atoms, 6 k-points) and 97 s (30 atoms, 9 k-points) on 16 vCPUs.", "Together these used 8.2 vCPU-hours.", "These runs were for 5 cuts of its faces together."]}}